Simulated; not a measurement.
{"formula": "Sr8RhAg2", "space_group": "C2/m", "property": "magnetic moments under pressure", "method": {"name": "r²SCAN+rVV10, from cells of slightly less and more volume with the shape and atoms relaxed, at 0 K", "program": "dft", "known_error": "In our tests of r²SCAN on three strongly magnetic metals, the net moment's fall with pressure was within 12% of the measured one in two of them, but three times too small in YFe₂, and in 29 crystals whose d ln m/d ln V was 1 or more, another meta-GGA found no magnetic order in half, and typically differed by a factor of two in the rest."}, "notes": ["Its molecules, chains or layers are only weakly bound to one another, so the modulus, and any slope per GPa, is rough.", "The remaining notes are on the crystal's structure and ground state.", "r²SCAN+rVV10 can give a metal moments that are too large, or that the real one lacks, and can choose the wrong order."], "caution": "Some of these results are doubtful; see the notes after them.", "values": {"log_moment_slope_with_log_volume": null, "hydrostatic_bulk_modulus_GPa": 15.4}, "structure": {"cell": {"a": 14.619, "b": 7.992, "c": 8.134, "beta": 89.21}, "sites": [["Sr", "4i", 0.1961, 0, 0.8919], ["Sr", "4i", 0.2956, 0, 0.3947], ["Sr", "8j", 0.042, 0.2473, 0.2434], ["Rh", "2a", 0, 0, 0], ["Ag", "4i", 0.0935, 0, 0.5488]], "relaxed_in": "r²SCAN+rVV10", "starting_structure": "a calculated one from the Alexandria database"}, "ground_state": {"method": "r²SCAN+rVV10", "program": "dft", "energy_above_hull_meV_per_atom": 68, "magnetic_order": "ferromagnetic", "kind_of_order_is_decided_in_this_method": false}, "notes_on_the_results": {"notes": ["With 2% less and more volume (steps of 0.02 in ln V), and the shape and atoms relaxed, in the same magnetic order, the pressure changes by +0.32 and −0.30 GPa, which is a bulk modulus of 15.4 GPa. Each 1% of volume changes a by 0.31%, b by 0.38% and c by 0.31%, and the angles too.", "The integral of the spin density's size, which is 0.19 μB per atom, changes by −0.48% when squeezed and by −0.84% when stretched. Those make no single slope, as where the spin state changes. The squeezed side alone gives a d ln m/d ln V of 0.24 and the stretched side −0.42, and neither counts as a result.", "Its elastic constants didn't settle whether the structure is mechanically stable, and these results are for it with its symmetry kept.", "The remaining notes are on the crystal's structure and ground state.", "The magnetic order is undecided, since no order with opposed spins was tried."]}, "run_times": {"this_property": ["r²SCAN+rVV10 relaxation in a fixed cell, 9 runs (11 atoms, 200 k-points, spin-polarised): from 1.7 min to 4.5 min (both of those: 3 steps) on 16 vCPUs, summing to 24 min."]}}